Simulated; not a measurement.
{"formula": "ZnGa2O4", "space_group": "Imma", "property": "band gap", "method": {"name": "HSE06, without phonons or spin–orbit coupling, but for the values that name the coupling", "program": "dft", "known_error": "In our tests on 31 oxides and halides of Zn, Cd, Ga, In, Ge, Sn or Sb, HSE06's gap was nearly always narrower than the measured one, by 0.55 eV on average."}, "values": {"band_gap_eV": 3.37, "gap_type": "direct", "valence_top_at": "Γ", "conduction_bottom_at": "Γ", "least_direct_gap_eV": 3.37, "band_gap_with_spin_orbit_eV": 3.37}, "structure": {"cell": {"a": 5.811, "b": 5.934, "c": 8.328}, "sites": [["Zn", "4c", 0.25, 0.25, 0.25], ["Ga", "4a", 0, 0, 0], ["Ga", "4e", 0, 0.25, 0.6347], ["O", "8h", 0, 0.005, 0.2354], ["O", "8i", 0.2352, 0.25, 0.9979]], "relaxed_in": "r²SCAN", "starting_structure": "a guess, made by putting other elements into another crystal's structure, and relaxing or resizing it with learned potentials"}, "ground_state": {"method": "r²SCAN", "program": "dft", "energy_above_hull_meV_per_atom": 57, "band_gap_eV": 2.08, "magnetic_order": "none"}, "notes_on_the_results": {"notes": ["Spin–orbit coupling doesn't change the gap in r²SCAN on this structure, and so is taken not to change HSE06's.", "The remaining notes are on the crystal's structure and ground state.", "The crystal lies 57 meV per atom above another structure of this formula, one from the Materials Project in space group Fd-3m."]}, "run_times": {"this_property": ["HSE06 single point (14 atoms, 4×4×4 k-mesh): 11 s on 16 vCPUs (AMD EPYC).", "r²SCAN+SOC single point with band energies (14 atoms, 4×4×4 k-mesh, with a search for the band edges over many further k-points): 8 s on 16 vCPUs (AMD EPYC).", "Together these used 5.1 vCPU-minutes.", "Of these, the runs added for a study of the band edges with spin–orbit coupling (methods run: r²SCAN+SOC) used 2.1 vCPU-minutes.", "A calculation may also rest on runs that weren't added for it."]}}